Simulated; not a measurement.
{"formula": "K2H2P2O6·H2O", "space_group": "P2_1/c", "property": "electric field gradients and quadrupole couplings", "method": {"name": "r²SCAN", "program": "dft", "known_error": "In our tests on 74 crystals, 83 quadrupole couplings of various elements lay typically 10% from the measured ones, and within 25% four times in five, though small ones can be far off."}, "notes": ["The gradients are for atoms at rest. Vzz is the tensor's principal value of largest size. A coupling is the size of eQVzz/h, for the isotope's tabulated quadrupole moment Q (Stone, IAEA, INDC(NDS)-0833, 2021). A site's number counts its element's sites in the structure's order.", "Our tests had no ²H. Where water or a CH₃, NH₃ or NH₄ group turns, a measured coupling is an average, and can be far smaller.", "The remaining notes are on the crystal's structure and ground state.", "The gap in r²SCAN is typically 20 to 30% too narrow, by our tests."], "caution": "Some of these results are doubtful; see the notes after them.", "values": {"sites": {"K1": {"Vzz_1e21_V_per_m2": -1.6, "asymmetry": 0.67, "Vzz_axis": "at 22° to its shortest bond (to O)", "isotope": "39K", "quadrupole_coupling_size_MHz": 2.34, "highest_NQR_line_MHz": 1.25}, "K2": {"Vzz_1e21_V_per_m2": 1.94, "asymmetry": 0.87, "Vzz_axis": "at 79° to its shortest bond (to O)", "isotope": "39K", "quadrupole_coupling_size_MHz": 2.82, "highest_NQR_line_MHz": 1.58}, "H1": {"Vzz_1e21_V_per_m2": 3.47, "asymmetry": 0.15, "isotope": "2H", "quadrupole_coupling_size_MHz": 0.24, "highest_NQR_line_MHz": 0.189}, "H2": {"Vzz_1e21_V_per_m2": 3.92, "asymmetry": 0.12, "isotope": "2H", "quadrupole_coupling_size_MHz": 0.271, "highest_NQR_line_MHz": 0.212}, "H3": {"Vzz_1e21_V_per_m2": 2.35, "asymmetry": 0.13, "isotope": "2H", "quadrupole_coupling_size_MHz": 0.162, "highest_NQR_line_MHz": 0.127}, "H4": {"Vzz_1e21_V_per_m2": 2.02, "asymmetry": 0.14, "isotope": "2H", "quadrupole_coupling_size_MHz": 0.14, "highest_NQR_line_MHz": 0.11}, "P1": {"Vzz_1e21_V_per_m2": 4.51, "asymmetry": 0.57}, "P2": {"Vzz_1e21_V_per_m2": 4.9, "asymmetry": 0.44}, "O1": {"Vzz_1e21_V_per_m2": -14.1, "asymmetry": 0.79, "isotope": "17O", "quadrupole_coupling_size_MHz": 8.71, "highest_NQR_line_MHz": 2.38}, "O2": {"Vzz_1e21_V_per_m2": 6.87, "asymmetry": 0.08, "isotope": "17O", "quadrupole_coupling_size_MHz": 4.25, "highest_NQR_line_MHz": 1.27}, "O3": {"Vzz_1e21_V_per_m2": 7.66, "asymmetry": 0.25, "isotope": "17O", "quadrupole_coupling_size_MHz": 4.74, "highest_NQR_line_MHz": 1.4}, "O4": {"Vzz_1e21_V_per_m2": 10.6, "asymmetry": 0.69, "isotope": "17O", "quadrupole_coupling_size_MHz": 6.55, "highest_NQR_line_MHz": 1.82}, "O5": {"Vzz_1e21_V_per_m2": 6.71, "asymmetry": 0.05, "isotope": "17O", "quadrupole_coupling_size_MHz": 4.15, "highest_NQR_line_MHz": 1.25}, "O6": {"Vzz_1e21_V_per_m2": 10.0, "asymmetry": 0.73, "isotope": "17O", "quadrupole_coupling_size_MHz": 6.21, "highest_NQR_line_MHz": 1.72}, "O7": {"Vzz_1e21_V_per_m2": 7.18, "asymmetry": 0.11, "isotope": "17O", "quadrupole_coupling_size_MHz": 4.45, "highest_NQR_line_MHz": 1.33}}}, "structure": {"cell": {"a": 10.052, "b": 7.667, "c": 14.04, "beta": 133.16}, "sites": [["K", "4e", 0.0016, 0.0074, 0.2263], ["K", "4e", 0.4661, 0.7236, 0.3933], ["H", "4e", 0.0893, 0.6919, 0.1152], ["H", "4e", 0.1164, 0.2201, 0.483], ["H", "4e", 0.2898, 0.5082, 0.6422], ["H", "4e", 0.3004, 0.0404, 0.6525], ["P", "4e", 0.3291, 0.7426, 0.5721], ["P", "4e", 0.3731, 0.2473, 0.2911], ["O", "4e", 0.011, 0.215, 0.3898], ["O", "4e", 0.2461, 0.7083, 0.9377], ["O", "4e", 0.2782, 0.6528, 0.1356], ["O", "4e", 0.2823, 0.9572, 0.069], ["O", "4e", 0.3112, 0.1406, 0.8424], ["O", "4e", 0.3126, 0.1735, 0.6608], ["O", "4e", 0.3155, 0.0575, 0.2617]], "relaxed_in": "r²SCAN", "starting_structure": "a measured one from the Crystallography Open Database"}, "ground_state": {"method": "r²SCAN", "program": "dft", "energy_above_hull_meV_per_atom": 52, "magnetic_order": "none"}, "notes_on_the_results": {"notes": ["Where the asymmetry is near 1, Vzz's sign and axis say little."]}, "run_times": {"this_property": ["r²SCAN single point with electric field gradients (60 atoms, 54 k-points): 23 s on 16 vCPUs (AMD EPYC)."]}}